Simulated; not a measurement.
{"formula": "AgCu2F6", "space_group": "C2/m", "property": "relaxed structure and formation energy", "method": {"name": "r²SCAN", "program": "dft", "known_error": "On oxides and halides in our tests, it missed measured formation enthalpies by 0.07 eV per atom and volumes by 1% on average. Its competing phases and elements may have used any of our builds. Put on one zero, their energies agreed within 0.13 meV per atom in nine of ten, but about one magnetic run in fifty ended in another state."}, "notes": ["A learned potential took the relaxation's first steps, and DFT finished it. No distortion of lower symmetry was looked for, except any that an order of spins or orbitals brings, so the crystal may be unstable against one.", "The hull is built from a list of measured and predicted phases of these elements, in the same method. Most of those were relaxed by a learned potential and then loosely by DFT, which in a few left the potential's cell as it was.", "In our tests the cohesive energies of 22 transition metals missed by 0.4 eV per atom on average, and a compound carries its elements' errors in proportion.", "The states at the Fermi level are averaged over about 0.1 eV.", "A label such as F1 counts that element's sites, in the structure's order.", "The formation energy is relative to fcc Ag, fcc Cu and F₂ molecules.", "Without a U, r²SCAN can turn an insulating oxide or halide with moments into a metal.", "r²SCAN can give a metal moments that are too large, or that the real one lacks, and can choose the wrong order."], "structure": {"cell": {"a": 5.452, "b": 8.634, "c": 4.875, "beta": 90.06}, "sites": [["Ag", "2a", 0, 0, 0], ["Cu", "4h", 0, 0.3314, 0.5], ["F", "4i", 0.3747, 0, 0.7178], ["F", "8j", 0.165, 0.1788, 0.2842]], "relaxed_in": "r²SCAN", "before_relaxation": {"source": "a calculated one from the Alexandria database", "space_group": "P-31m", "cell": {"a": 5.293, "c": 4.902}, "sites": [["Ag", "1a", 0, 0, 0], ["Cu", "2d", "1/3", "2/3", 0.5], ["F", "6k", 0.3585, 0, 0.2837]]}}, "values": {"formation_energy_eV_per_atom": -1.655, "energy_above_hull_meV_per_atom": 15, "cohesive_energy_eV_per_atom": 3.43, "band_gap_eV": 0.0, "states_at_fermi_level_per_eV_per_atom": 0.31, "unenhanced_sommerfeld_coefficient_mJ_per_K2_per_mol_of_atoms": 0.74, "density_g_per_cm3": 5.05, "volume_Å3_per_atom": 12.75, "magnetic_order": "ferromagnetic", "kind_of_order_is_decided_in_this_method": true, "net_moment_μB_per_formula_unit": 3.0, "dimensions_of_bonding": 3, "is_polar": false, "nearest_neighbours_Å": {"Cu–F": 1.91, "Ag–F": 2.26}, "neighbours": {"Ag": "6 F (4 at 2.26 and 2 at 2.46 Å) [AgF₆ octahedron, angles 86 to 94°]", "Cu": "6 F (2 at 1.91, 2 at 1.93 and 2 at 2.11 Å) [CuF₆ octahedron, uneven bonds, angles 81 to 96°]", "F1": "2 Cu at 1.93 Å (98° apart) and 1 Ag at 2.46 Å", "F2": "2 Cu at 1.91 and 2.11 Å and 1 Ag at 2.26 Å"}, "shortest_distances_of_other_pairs_Å": {"Cu–Cu": 2.91, "Ag–Cu": 3.76}, "lowest_mixture_of_other_formulas": [{"formula": "CuF2", "space_group": "P2_1/c", "share_of_atoms": 0.556, "formation_energy_eV_per_atom": -1.833, "structure_is_from": "the Materials Project"}, {"formula": "Ag3CuF8", "space_group": "R-3m", "share_of_atoms": 0.444, "formation_energy_eV_per_atom": -1.467, "structure_is_by_analogy": true}], "energy_above_that_mixture_meV_per_atom": 15}, "notes_on_the_results": {"notes": ["The crystal's relaxation began in space group P-31m with 9 atoms in the primitive cell, and didn't keep that symmetry.", "Through its 6 F, Ag shares corners with 12 Cu. Through its 6 F, Cu shares edges with 3 Cu, and corners with 6 Ag.", "No other structure of this formula was found to lie lower.", "The starting structure's symmetry leaves electrons in a partly filled degenerate level, so strains that split it were tried too, and led to this state."]}, "run_times": {"relaxation_and_ground_state": ["The learned potential PET-MAD, first guess at the structure, which DFT may not use (9 atoms): 10 s on 4 vCPUs (Intel Xeon).", "r²SCAN single point, 17 runs: from 5 s (9 atoms, 96 k-points, spin-polarised) to 29 s (9 atoms, 240 k-points, spin-polarised, light settings) on 4 vCPUs (AMD EPYC), summing to 4.5 min.", "r²SCAN single point, 13 runs (spin-polarised): from 6 s (18 atoms, 150 k-points, light settings) to 38 s (18 atoms, 500 k-points) on 16 vCPUs (AMD EPYC), summing to 3.6 min.", "r²SCAN relaxation, 6 runs (spin-polarised): from 10 s (9 atoms, 392 k-points, 6 steps) to 65 s (18 atoms, 192 k-points, 10 steps) on 16 vCPUs (AMD EPYC), summing to 4.0 min.", "r²SCAN single point (9 atoms, 240 k-points, spin-polarised, light settings): 28 s on 4 vCPUs (AMD EPYC).", "r²SCAN single point (18 atoms, 120 k-points, spin-polarised, light settings): 17 s on 16 vCPUs (AMD EPYC).", "r²SCAN single point with band energies, 3 runs (9 atoms, 720 k-points, spin-polarised): from 15 s (bands at 15 k-points) to 26 s (bands at 511 k-points) on 16 vCPUs (AMD EPYC), summing to 59 s.", "Together these used 2.7 vCPU-hours."]}}